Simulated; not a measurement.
{"material": "amorphous SiO₂/largely crystalline HfO₂ with an oxide layer of 75% Na and 25% Li", "family": "dipole layers between amorphous silica and largely crystalline hafnia", "design": {"dopant": "Li", "codopant": "Na", "share": 75}, "added_cations_1e14_per_cm2": {"Li": 1.81, "Na": 5.44}, "method": "Learned potentials made this structure. NEP89 quenched the two films, and PET-MAD relaxed them, and then, with every mass set to 25 u, melted the middle of the stack at 5000 K, held it at 3200 K for 4.5 ps, cooled it to 1400 K in 9 ps and then to 100 K, and relaxed it. r²SCAN at 500 eV (PAW, Γ point, dipole correction) then relaxed it for up to 12 steps, towards 0.12 eV/Å. Atoms tagged 0 stayed where the potentials put them, and those tagged 2 moved as one body. The undoped stacks' and crystalline oxides' values were calculated beforehand in the DFT code, with the same PAW files. A threshold shift is the vacuum step of a blank, which is the same stack with a layer of HfO₂, less this stack's.", "check_against_measurements": "This method missed its check: for six elements, differences between mean shifts were 0.32 V off, where 0.25 was allowed and predicting no change gives 0.44. That supports a large change's direction, and not its size. The other quantities are unchecked. No measured shift was compared for Li. No measured shift was compared for Na.", "limits": "There is no silicon channel, gate metal or fixed charge, and the layer was put at the interface by hand. The potentials have no explicit long-range electrostatics. PET-MAD's energies favour large dipoles more than r²SCAN's do, so it probably exaggerates differences between layers. The slab's free faces can set its gap. The melt's height is fixed by an assumed volume for each oxide, which the added thickness mostly repeats.", "note": "This is one small glass. Its step scatters from glass to glass by 0.6 to 1.2 V, depending on the layer, so only the mean of many is a prediction. A state's shares are as the DFT code divides it among the atoms, and another division would give other shares.", "zero_of_the_shifts": "The blank only adds HfO₂ to HfO₂, which should shift nothing, yet its vacuum step lies 0.26 ± 0.05 V from that of the stack with no layer, for an unknown cause. So the zero of these shifts is unsure by about that much, and those from the blank were mostly more negative than the measured ones.", "threshold_shift_of_all_cells_V": {"mean": -1.454, "standard_error": 0.088, "cells": 125, "mean_from_the_stack_with_no_layer": -1.189}, "r2SCAN": {"vacuum_step_hafnia_less_silica_eV": 0.714, "slab_gap_eV": 3.654, "highest_filled_state_shares": {"O": 0.95, "Si": 0.0, "Hf": 0.05, "Na": 0.0, "Li": 0.0}, "lowest_empty_state_shares": {"O": 0.68, "Si": 0.24, "Hf": 0.03, "Na": 0.05, "Li": 0.01}, "threshold_shift_V": -2.337, "largest_force_left_eV_per_angstrom": 0.083, "dopants": {"Li": {"effective_coordination_number": 2.92, "oxygen_bond_angstrom": 1.847, "share_of_its_oxygens_on_Si": 0.5, "share_of_its_oxygens_on_Hf": 0.5}, "Na": {"effective_coordination_number": 4.08, "oxygen_bond_angstrom": 2.355, "share_of_its_oxygens_on_Si": 0.62, "share_of_its_oxygens_on_Hf": 0.67}}, "Si_O_Si_bridges": 43, "oxygens_on_one_Si": 10, "O_O_bonds": 0}, "structure_from_the_learned_potentials": {"cell_angstrom": [10.5, 10.5, 28.0], "elements": "O Si O Si O O O Si Si Si Si O O O O O O O Si O O O O O O O O Si Si O O O Si Si Si Si O O O O O Si O Si Si O O Si O O O Si Si Si O O Si O O O O O O O O O O Si Si O O Si O O O O Hf O Hf O Hf O O O O O O O Hf O O O O Hf O Hf Hf Hf Hf Hf O O O O O O O O Hf Hf O O O O O O O O Hf Hf O O Hf O Hf O O Hf O Hf O Hf O O Hf O Hf O Hf Hf O Hf O O Na O Na Na Li Na O O Na Li Na O", "tags": "111000110111011110001100110111010010110011110001111000000001000001000001122112111111121221121221221122221211112111222112122222222112112122121122111111111111", "positions_angstrom": [[8.237, 4.987, 13.012], [1.634, 5.153, 11.301], [6.81, 2.486, 10.232], [8.991, 2.382, 6.529], [5.299, 9.043, 7.429], [9.316, 6.219, 5.443], [2.664, 0.528, 13.44], [9.186, 0.864, 11.894], [4.609, 7.704, 8.012], [4.185, 6.081, 12.864], [6.796, 2.349, 11.907], [3.087, 1.884, 10.85], [9.418, 9.768, 7.791], [0.196, 1.122, 12.495], [6.862, 5.68, 9.731], [5.364, 6.368, 11.767], [4.311, 5.17, 9.685], [3.86, 3.095, 8.317], [1.38, 1.75, 6.888], [6.755, 5.609, 5.436], [1.35, 6.659, 10.766], [4.93, 7.661, 9.599], [10.026, 8.776, 5.442], [5.055, 3.831, 6.177], [6.167, 3.678, 12.584], [8.845, 0.88, 10.193], [8.08, 2.36, 7.883], [5.436, 6.192, 10.182], [9.322, 5.438, 11.912], [9.555, 7.058, 12.067], [10.437, 7.407, 7.641], [8.386, 2.231, 12.37], [5.292, 5.45, 6.11], [2.692, 6.386, 6.46], [2.978, 1.363, 9.437], [8.342, 5.941, 9.069], [7.012, 5.854, 15.111], [9.251, 5.298, 10.236], [0.071, 2.704, 6.802], [8.96, 0.892, 5.825], [1.958, 4.272, 9.955], [1.133, 1.024, 13.87], [0.295, 4.692, 12.142], [0.339, 7.8, 11.356], [9.948, 10.167, 6.293], [8.339, 5.241, 7.628], [8.464, 3.611, 5.61], [7.653, 1.519, 9.238], [8.537, 10.045, 12.489], [1.095, 8.599, 12.491], [6.033, 1.009, 12.326], [4.161, 2.634, 6.795], [5.199, 0.071, 7.944], [8.218, 5.172, 6.009], [0.951, 0.298, 6.29], [2.693, 2.35, 6.123], [10.4, 7.28, 6.01], [2.547, 5.174, 7.554], [3.906, 0.121, 8.922], [10.351, 8.653, 10.043], [8.208, 7.57, 8.91], [5.4, 6.366, 7.476], [3.919, 6.022, 5.426], [6.625, 0.3, 8.651], [1.715, 1.569, 8.452], [2.92, 5.201, 12.304], [4.995, 1.237, 6.817], [9.597, 8.398, 8.641], [3.162, 4.442, 8.881], [3.12, 7.67, 7.354], [1.366, 6.71, 5.609], [6.681, 4.602, 13.975], [2.696, 2.699, 18.668], [1.841, 9.712, 22.569], [1.842, 6.214, 22.574], [5.187, 4.504, 16.863], [3.802, 4.451, 18.389], [1.839, 2.712, 22.57], [6.652, 9.938, 17.079], [0.181, 6.191, 18.941], [3.917, 0.975, 18.372], [5.529, 6.176, 18.935], [1.074, 2.353, 14.769], [2.61, 1.032, 16.778], [5.418, 9.791, 18.899], [4.246, 4.464, 20.56], [7.61, 4.147, 17.784], [9.496, 4.47, 20.559], [2.992, 7.963, 22.145], [3.05, 6.353, 18.283], [8.286, 9.471, 18.201], [9.499, 7.962, 20.561], [4.938, 5.208, 14.005], [2.988, 0.962, 22.142], [6.767, 0.965, 20.757], [2.465, 9.081, 13.854], [0.406, 9.712, 21.04], [5.657, 6.214, 21.044], [4.214, 7.936, 18.461], [9.667, 7.96, 18.408], [9.493, 0.969, 20.557], [1.521, 4.464, 20.755], [9.532, 9.716, 22.508], [9.53, 2.716, 22.51], [7.116, 9.631, 15.238], [9.534, 6.214, 22.516], [5.275, 0.987, 16.802], [0.174, 8.181, 16.751], [1.449, 9.794, 16.879], [9.477, 4.608, 18.357], [6.771, 4.465, 20.754], [2.929, 9.534, 18.341], [10.373, 2.717, 18.841], [0.264, 9.744, 18.918], [4.242, 0.964, 20.56], [7.093, 6.214, 22.573], [4.283, 9.715, 22.518], [0.777, 10.134, 14.722], [6.394, 2.753, 16.944], [8.238, 0.964, 22.142], [8.397, 6.516, 17.845], [4.283, 6.211, 22.513], [8.242, 7.963, 22.144], [1.526, 7.963, 20.754], [2.989, 4.462, 22.144], [7.09, 2.716, 22.571], [6.773, 7.962, 20.756], [5.653, 2.715, 21.044], [7.092, 9.712, 22.571], [9.398, 0.812, 18.453], [0.072, 0.911, 16.92], [5.654, 9.713, 21.045], [10.403, 4.215, 16.688], [7.751, 1.332, 17.434], [0.403, 2.714, 21.041], [6.865, 3.308, 15.014], [8.24, 4.464, 22.143], [1.517, 0.963, 20.753], [1.352, 2.697, 16.93], [0.405, 6.215, 21.044], [5.3, 2.699, 18.806], [6.623, 6.003, 17.129], [4.248, 7.969, 20.563], [4.28, 2.713, 22.512], [6.743, 9.615, 11.057], [3.781, 7.558, 13.374], [5.8, 7.856, 14.685], [9.575, 3.492, 14.47], [3.966, 4.568, 15.471], [4.083, 2.108, 12.779], [2.64, 4.216, 16.643], [2.721, 8.656, 15.734], [9.276, 8.951, 14.422], [7.095, 0.184, 13.704], [1.386, 6.178, 16.769], [5.695, 7.917, 16.984]]}, "structure_after_r2SCAN": {"cell_angstrom": [10.5, 10.5, 28.0], "elements": "O Si O Si O O O Si Si Si Si O O O O O O O Si O O O O O O O O Si Si O O O Si Si Si Si O O O O O Si O Si Si O O Si O O O Si Si Si O O Si O O O O O O O O O O Si Si O O Si O O O O Hf O Hf O Hf O O O O O O O Hf O O O O Hf O Hf Hf Hf Hf Hf O O O O O O O O Hf Hf O O O O O O O O Hf Hf O O Hf O Hf O O Hf O Hf O Hf O O Hf O Hf O Hf Hf O Hf O O Na O Na Na Li Na O O Na Li Na O", "tags": "111000110111011110001100110111010010110011110001111000000001000001000001122112111111121221121221221122221211112111222112122222222112112122121122111111111111", "positions_angstrom": [[8.185, 4.914, 12.856], [1.558, 5.13, 11.188], [6.807, 2.494, 10.126], [8.991, 2.382, 6.529], [5.299, 9.043, 7.429], [9.316, 6.219, 5.443], [2.651, 0.461, 13.295], [9.166, 0.784, 11.738], [4.609, 7.704, 8.012], [4.109, 6.052, 12.788], [6.764, 2.324, 11.776], [3.099, 1.913, 10.843], [9.418, 9.768, 7.791], [0.204, 1.002, 12.22], [6.859, 5.693, 9.731], [5.346, 6.408, 11.76], [4.3, 5.184, 9.679], [3.86, 3.095, 8.317], [1.38, 1.75, 6.888], [6.755, 5.609, 5.436], [1.243, 6.597, 10.567], [4.929, 7.666, 9.593], [10.026, 8.776, 5.442], [5.055, 3.831, 6.177], [6.127, 3.696, 12.32], [8.87, 0.868, 10.067], [8.08, 2.36, 7.883], [5.435, 6.195, 10.183], [9.307, 5.4, 11.845], [9.546, 7.021, 11.993], [10.437, 7.407, 7.641], [8.342, 2.126, 12.276], [5.292, 5.45, 6.11], [2.692, 6.386, 6.46], [2.972, 1.361, 9.446], [8.342, 5.941, 9.069], [6.811, 5.863, 14.768], [9.262, 5.248, 10.17], [0.071, 2.704, 6.802], [8.96, 0.892, 5.825], [1.927, 4.21, 9.888], [1.098, 0.96, 13.625], [0.269, 4.654, 12.07], [0.333, 7.752, 11.282], [9.948, 10.167, 6.293], [8.339, 5.241, 7.628], [8.464, 3.611, 5.61], [7.654, 1.502, 9.192], [8.49, 9.966, 12.3], [1.192, 8.465, 12.388], [5.98, 0.995, 12.169], [4.161, 2.634, 6.795], [5.199, 0.071, 7.944], [8.218, 5.172, 6.009], [0.951, 0.298, 6.29], [2.693, 2.35, 6.123], [10.4, 7.28, 6.01], [2.547, 5.174, 7.554], [3.906, 0.121, 8.922], [10.355, 8.685, 10.023], [8.208, 7.57, 8.91], [5.4, 6.366, 7.476], [3.919, 6.022, 5.426], [6.625, 0.3, 8.651], [1.715, 1.569, 8.452], [2.837, 5.264, 12.16], [4.995, 1.237, 6.817], [9.597, 8.398, 8.641], [3.162, 4.442, 8.881], [3.12, 7.67, 7.354], [1.366, 6.71, 5.609], [6.554, 4.559, 13.746], [2.41, 2.714, 18.284], [1.523, 9.714, 22.145], [1.524, 6.216, 22.15], [4.884, 4.475, 16.476], [3.491, 4.484, 18.004], [1.522, 2.714, 22.146], [6.363, 9.936, 16.715], [-0.129, 6.195, 18.509], [3.636, 0.98, 17.996], [5.186, 6.192, 18.507], [0.938, 2.324, 14.44], [2.305, 1.004, 16.439], [5.112, 9.789, 18.469], [3.928, 4.467, 20.136], [7.285, 4.163, 17.468], [9.178, 4.472, 20.135], [2.674, 7.965, 21.721], [2.719, 6.365, 17.908], [7.978, 9.474, 17.841], [9.182, 7.964, 20.136], [4.764, 4.986, 13.793], [2.67, 0.965, 21.718], [6.449, 0.967, 20.333], [2.448, 9.032, 13.82], [0.088, 9.714, 20.616], [5.339, 6.216, 20.62], [3.853, 7.969, 17.988], [9.339, 7.942, 17.996], [9.175, 0.971, 20.133], [1.203, 4.467, 20.331], [9.214, 9.718, 22.084], [9.212, 2.719, 22.086], [6.988, 9.632, 14.918], [9.216, 6.216, 22.092], [4.98, 0.99, 16.385], [-0.159, 8.205, 16.331], [1.137, 9.804, 16.654], [9.174, 4.613, 17.946], [6.453, 4.468, 20.33], [2.604, 9.599, 18.115], [10.092, 2.716, 18.426], [-0.044, 9.738, 18.494], [3.924, 0.966, 20.136], [6.775, 6.216, 22.149], [3.965, 9.717, 22.094], [0.698, 10.084, 14.471], [6.11, 2.743, 16.63], [7.92, 0.967, 21.718], [8.097, 6.511, 17.404], [3.965, 6.214, 22.089], [7.924, 7.965, 21.72], [1.208, 7.966, 20.33], [2.671, 4.464, 21.72], [6.772, 2.718, 22.147], [6.455, 7.965, 20.332], [5.335, 2.717, 20.62], [6.774, 9.715, 22.146], [9.086, 0.814, 18.054], [-0.248, 0.915, 16.513], [5.336, 9.715, 20.621], [10.08, 4.176, 16.279], [7.447, 1.322, 17.071], [0.085, 2.717, 20.617], [6.756, 3.257, 14.737], [7.922, 4.467, 21.719], [1.199, 0.966, 20.329], [1.063, 2.696, 16.607], [0.087, 6.217, 20.62], [5.009, 2.689, 18.428], [6.299, 6.002, 16.776], [3.93, 7.972, 20.139], [3.962, 2.716, 22.088], [6.603, 9.579, 11.005], [3.756, 7.506, 13.373], [5.912, 7.863, 14.245], [9.323, 3.311, 14.256], [3.641, 4.429, 15.131], [4.085, 2.082, 12.79], [2.305, 4.244, 16.281], [2.547, 8.555, 15.702], [9.173, 8.904, 14.3], [7.123, 0.247, 13.504], [1.091, 6.2, 16.332], [5.417, 7.923, 16.558]]}, "run_times": ["melt and quench of 2 cells with the learned potential PET-MAD, 64 runs (156 atoms): 2,071 to 7,393 s each on 4 vCPUs (AMD EPYC, Intel Xeon).", "r²SCAN relaxation, 126 runs (156 atoms): 105 to 1,042 s each on 16 vCPUs (AMD EPYC, Intel Xeon).", "HSE06 single point, 4 runs (156 atoms): 309 to 415 s each on 16 vCPUs (AMD EPYC)."]}